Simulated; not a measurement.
{"formula": "BaGaF5", "space_group": "P2_12_12_1", "property": "point defect", "of": {"defect": "interstitial H"}, "method": {"name": "r²SCAN supercell at one k-point, searched from several starting structures in PBEsol, relaxed in VASP, given its energies by single points in our DFT code, corrected for its size, and set against HSE06's band edges", "program": "VASP 6.6.1 for the supercells' structures, with our DFT code for their energies, our DFT code for the band edges and the permittivity, and pydefect 0.10.1 for the correction", "known_error": "Hydrogen's levels were 0.07 eV from measured ones on average in eight semiconductors, though in wide gaps it came out deep where a shallow state is also seen; formation energies were 0.5 eV off for Schottky and Frenkel pairs, nearly all in halides, and a like calculation of neutral oxygen vacancies was 0.8 eV off. All those tests but the oxygen vacancies' had VASP's energies for the supercells, and not our DFT code's. The cells weren't relaxed again in our DFT code, which would usually change the energies only slightly."}, "notes": ["Charges from +1 to −1 were calculated, in a supercell of 112 atoms whose images lie 11.4 Å apart. There, at one mean-value k-point, away from Γ, VASP relaxed eleven defect structures with PBEsol, and then, with r²SCAN, the best at each charge that the defect held. A relaxation stops, often at its first step in the second functional, once it is predicted to gain under 4 meV more in the first or 8 meV in the second, and that gain is counted. One that runs out of steps may have up to 50 meV left. The size correction (after Kumagai and Oba) uses a static permittivity of 8.8 to 9.1 by axis.", "Only its likeliest places were calculated, so a lower one may have been missed. Only the nearest neighbours are listed, so longer bonds may be left out. HSE06 often makes so wide a gap too narrow, by a few tenths of an eV or, in the widest, by over 2 eV, so levels may lie further from one edge or both than is given, and one just inside the true gap may be missed. The edges' error also passes into the formation energies of charged states, and of those with a shallow or localised carrier.", "The remaining notes are on the crystal's structure and ground state.", "The gap of a halide in r²SCAN is typically 25 to 35% too narrow, by our tests."], "caution": "The crystal's structure or ground state is in some doubt; see the notes after the results.", "structure": {"cell": {"a": 4.93, "b": 5.679, "c": 13.933}, "sites": [["Ba", "4a", 0.2243, 0.1561, 0.1586], ["Ga", "4a", 0.1802, 0.1428, 0.4152], ["F", "4a", 0.0158, 0.8619, 0.002], ["F", "4a", 0.0356, 0.8945, 0.4846], ["F", "4a", 0.1189, 0.648, 0.1701], ["F", "4a", 0.1612, 0.0731, 0.8295], ["F", "4a", 0.1905, 0.6018, 0.8447]], "relaxed_in": "r²SCAN", "starting_structure": "a measured one from the Crystallography Open Database"}, "values": {"host_band_gap_eV": 8.54, "stable_charges": [1, -1], "transition_levels": [{"charges": "+1/-1", "above_valence_band_eV": 6.13, "below_conduction_band_eV": 2.41}], "formation_energy_with_fermi_level_at_valence_band_top_eV": {"+1": -3.75, "-1": 8.5}, "formation_energy_with_fermi_level_in_mid_gap_eV": 0.52, "growth_for_these_energies": {"favours_the_defect": "most", "chemical_potentials_from_elements_at_0_K_eV": {"H": -0.71}, "in_equilibrium_with": ["H₂ gas at 1000 K and 1 bar"]}}, "ground_state": {"method": "r²SCAN", "program": "our DFT code", "energy_above_hull_meV_per_atom": 0, "magnetic_order": "none"}, "notes_on_the_results": {"notes": ["Aligned by the mean electrostatic potential, HSE06's valence-band top lies 1.07 eV below r²SCAN's, and its conduction-band bottom 0.39 eV above r²SCAN's, whose gap is 7.08 eV with the supercell's settings. Unless it is said below, a deep level stays put while those edges move, so its depth changes by that edge's shift.", "The formation energies and levels are from single points in our DFT code with r²SCAN, at the same k-point, on the structures that VASP relaxed: the perfect cell's and the defect's at charges of +1, 0 and −1. The elements' energies are our DFT code's too, as the chemical potentials are. The structures, the spins and the orbitals that decide which states count are VASP's. So are r²SCAN's own gap and band edges above.", "The level (+1/−1) takes more than one electron at once (negative U), and there the charge 0 lies 1.49 eV higher.", "At a charge of +1, it has 2 F at 1.09 to 1.19 Å. At a charge of −1, it has 1 Ga at 1.51 Å, and one F atom has moved 1.0 Å away from it.", "With the Fermi level at the valence-band top, the formation energy is 3.87 eV at a charge of 0. By these runs that charge is never stable.", "H₂ is taken as no richer than at 1000 K and 1 bar, and all else is at 0 K. Steam and hydrogen's other gaseous compounds are counted only as solids at 0 K, so in a crystal that hydrogen reduces easily the true formation energy is higher. With the Fermi level less than 3.75 eV above the valence-band top, or less than 0.03 eV below the conduction-band bottom, its energy is below zero, so it would form until it had pushed the Fermi level back.", "The remaining notes are on the crystal's structure and ground state.", "Learned potentials relaxed some other structures of this formula and put them higher, and DFT didn't calculate them, so one may still be lower."]}, "run_times": {"this_property": ["Our DFT code, r²SCAN single point (28 atoms, 24 k-points): 24 s on 4 vCPUs (AMD EPYC).", "Our DFT code, HSE06 single point with band energies (28 atoms, 18 k-points, bands at 1 k-point): 2.1 min on 16 vCPUs (AMD EPYC).", "Our DFT code, r²SCAN single point with band energies (28 atoms, 64 k-points, bands at 4 k-points): 36 s on 4 vCPUs (AMD EPYC).", "Our DFT code, r²SCAN DFPT Γ-point phonons, permittivity and Born charges with their ground state (28 atoms, 24 k-points, further k-points of its own for the field's response): 1.9 min on 16 vCPUs (AMD EPYC).", "pydefect, finite-size charge corrections, 11 runs: 2 to 3 s each on 4 vCPUs, summing to 26 s.", "Our DFT code, r²SCAN single point, 4 runs (1 k-point): from 73 s (113 atoms, charged cell) to 3.5 min (113 atoms, spin-polarised) on 4 vCPUs (Intel Xeon), summing to 8.1 min.", "Its runs, timed or not, include those on the perfect crystal, and any on an element, but not those behind its hull of competing phases."]}}